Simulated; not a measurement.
{"formula": "RhAl", "space_group": "Pm-3m", "property": "relaxed structure and ground state", "method": {"name": "vdW-DF-cx", "program": "VASP 6.6.1", "in_general": "The crystal is relaxed with density functional theory in VASP, a plane-wave PAW code, using vdW-DF-cx, a nonlocal van der Waals functional, with spin. DFT starts from a learned potential's guess (PET-MAD or PET-OMat) where that lies near the starting structure, and from the starting structure too where the guess goes far. A few collinear magnetic orders are tried wherever a moment survives, and the relaxation keeps the starting symmetry unless such an order lowers it. All this is at 0 K, for perfectly ordered crystals, without zero-point energy, spin–orbit coupling or a Hubbard U. VASP gives the energies, forces and stresses, and our own optimiser moves the atoms and the cell, with the stress corrected for the finite cutoff."}, "values": {"volume_Å3_per_atom": 13.22, "density_g_per_cm3": 8.16, "formation_energy_eV_per_atom": -1.074, "band_gap_eV": 0.0, "magnetic_order": "none"}, "structure": {"cell": {"a": 2.979}, "sites": [["Rh", "1a", 0, 0, 0], ["Al", "1b", 0.5, 0.5, 0.5]], "relaxed_in": "vdW-DF-cx", "starting_structure": "a calculated one from the Materials Project", "before_relaxation": {"space_group": "Pm-3m", "cell": {"a": 2.977}, "sites": [["Rh", "1a", 0, 0, 0], ["Al", "1b", 0.5, 0.5, 0.5]]}}, "notes_on_the_results": {"notes": ["Relaxed RhAl: space group Pm-3m, 2 atoms in the primitive cell, 13.22 Å³ per atom, 8.16 g/cm³", "Neighbours: Rh has 8 Al at 2.58 Å and 6 Rh at 2.98 Å. Al has 8 Rh at 2.58 Å and 6 Al at 2.98 Å.", "Formation energy: −1.074 eV per atom, from fcc Rh (space group Fm-3m) and fcc Al (space group Fm-3m).", "Magnetism: no moments. No lower state came from starting with parallel spins.", "Band gap (vdW-DF-cx): none, so it is a metal. The density of states at the Fermi level, averaged over about 0.1 eV, is 0.24 per eV per atom."]}, "run_times": {"this_calculation": ["VASP, vdW-DF-cx single point, 3 runs (2 atoms, light settings): from 11 s (256 k-points, spin-polarised) to 19 s (1,458 k-points, spin-polarised) on 16 vCPUs (Intel Xeon), summing to 43 s.", "The learned potential PET-OMat, finite-difference Hessian to precondition DFT's relaxation, 2 runs (2 atoms): 9 s each on 4 vCPUs (AMD EPYC).", "VASP, vdW-DF-cx relaxation, 2 runs (2 atoms, 3 steps): 43 s (2,048 k-points) and 59 s (4,394 k-points) on 16 vCPUs (AMD EPYC).", "VASP, vdW-DF-cx single point with band energies (2 atoms, 13×13×13 k-mesh, bands at 146 k-points): 23 s on 16 vCPUs (AMD EPYC).", "Together these used 46 vCPU-minutes."]}}